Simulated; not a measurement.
{"formula": "AgGa2Te3I", "space_group": "Cm", "property": "Bader charges", "method": {"name": "r²SCAN+rVV10, with Bader's analysis of the density", "program": "our DFT code", "known_error": "In our tests on over 100 crystals, our DFT code's and VASP's mean charges of an element differed by 0.01 e in the median, and by about 0.3 e at most, in perchlorates, where our DFT code's match a calculation with all the electrons."}, "notes": ["Sites are numbered by element in the order of the structure's list, and are given only where an element's atoms differ by 0.05 e or more.", "A Bader charge is not an oxidation state: in a salt it's usually smaller, and in an alloy it also counts how the atoms share the space.", "Our own script averages the atoms' charges, and gives any maximum of the density on a bond between two like atoms of a non-metal or metalloid to those atoms.", "The values leave out spin–orbit coupling.", "The remaining notes are on the crystal's structure and ground state.", "r²SCAN+rVV10 puts Cu's and Ag's filled d levels too high, so such a compound's gap is typically 0.6 to 1.1 eV too narrow, and can close."], "values": {"mean_charges_e": {"Ag": 0.18, "Ga": 0.74, "Te": -0.43, "I": -0.37}, "charges_of_unlike_sites_e": {"Ga1": 0.78, "Ga2": 0.69}, "mean_basin_volumes_Å3": {"Ag": 25.0, "Ga": 17.9, "Te": 40.2, "I": 45.9}}, "structure": {"cell": {"a": 14.104, "b": 4.201, "c": 7.784, "beta": 99.7}, "sites": [["Ag", "2a", 0, 0, 0], ["Ga", "2a", 0.2479, 0, 0.7051], ["Ga", "2a", 0.4933, 0, 0.4778], ["Te", "2a", 0.4346, 0, 0.7784], ["Te", "2a", 0.6841, 0, 0.5078], ["Te", "2a", 0.9245, 0, 0.2972], ["I", "2a", 0.2026, 0, 0.0139]], "relaxed_in": "r²SCAN+rVV10", "starting_structure": "a calculated one, made by putting other elements into a structure from the Materials Project or the Crystallography Open Database and relaxing it with the learned potential PET-OMat"}, "ground_state": {"method": "r²SCAN+rVV10", "program": "our DFT code", "energy_above_hull_meV_per_atom": 22, "magnetic_order": "none"}, "run_times": {"this_property": ["Our DFT code, r²SCAN+rVV10 single point with Bader charges (7 atoms, 200 k-points): 82 s on 4 vCPUs (Intel Xeon)."]}}